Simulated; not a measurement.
{"formula": "Ti5Si2Bi2", "space_group": "Cmce", "property": "plasma frequency and Fermi velocity", "method": {"name": "r²SCAN", "program": "The DFT code and BoltzTraP2 26.3.1", "known_error": "In our tests on 28 metals, its plasma frequencies missed the measured ones by 13% in the median and were mostly too high, most of all in the magnets Fe and FeSn, at 1.7 and 2.6 times the measured."}, "notes": ["BoltzTraP2 interpolated the bands from 1944 irreducible k-points. The sums over the Fermi surface are at 300 K, without spin–orbit coupling. The plasma frequency is Drude's, unscreened. All electrons are taken to have one mean free path λ, which isn't calculated. Correlations that make electrons heavier are left out."], "values": {"plasma_frequency_eV": 1.76, "rms_fermi_velocity_1e5_m_per_s": 1.66, "resistivity_times_mean_free_path_1e-16_ohm_m2": 29.8, "lowest_plasma_frequency_eV": 1.59, "highest_plasma_frequency_eV": 1.93, "resistivity_times_mean_free_path_along_best_axis_1e-16_ohm_m2": 27.2, "resistivity_times_mean_free_path_along_worst_axis_1e-16_ohm_m2": 32.3}, "structure": {"cell": {"a": 13.807, "b": 6.927, "c": 6.876}, "sites": [["Ti", "4a", 0, 0, 0], ["Ti", "16g", 0.1144, 0.1644, 0.3295], ["Si", "8f", 0, 0.1265, 0.6248], ["Bi", "8d", 0.2116, 0, 0]], "relaxed_in": "r²SCAN", "starting_structure": "a calculated one from the Alexandria database"}, "ground_state": {"method": "r²SCAN", "program": "dft", "energy_above_hull_meV_per_atom": 38, "magnetic_order": "none"}, "notes_on_the_results": {"notes": ["The plasma frequency is 1.93 eV along c, 1.74 along b and 1.59 along a, with a root mean square of 1.76. On their own k-mesh, these sums have 0.78 states per eV and atom at the Fermi level.", "The resistivity times λ is 27.2 × 10⁻¹⁶ Ω m² along c, 30.5 along b and 32.3 along a, with a harmonic mean of 29.8."]}, "run_times": {"this_property": ["r²SCAN single point with band energies, 10 runs (18 atoms, 128 k-points): from 10 s (bands at 58 k-points) to 1.9 min (bands at 320 k-points) on 16 vCPUs, summing to 8.4 min.", "BoltzTraP2, band interpolation and Boltzmann transport, 5 runs (18 atoms, 11 bands): from 5 s (58 irreducible k-points) to 29 s (1,944 irreducible k-points) on 4 vCPUs (AMD EPYC), summing to 51 s.", "Together these used 2.3 vCPU-hours."]}}